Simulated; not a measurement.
{"formula": "Mn2ZnC", "space_group": "R3m", "property": "electric field gradients and quadrupole couplings", "method": {"name": "r²SCAN", "program": "dft", "known_error": "In our tests on 74 crystals, none a known magnet or with a U, 83 quadrupole couplings lay typically 10% from the measured ones, but small ones can be far off, and in four salts with nearly degenerate d orbitals Fe's Mössbauer splittings were mostly 1.6 to 3 times too large."}, "notes": ["The gradients are for atoms at rest. Vzz is the tensor's principal value of largest size. A coupling is the size of eQVzz/h, for the isotope's tabulated quadrupole moment Q (Stone, IAEA, INDC(NDS)-0833, 2021). A site's number counts its element's sites in the structure's order.", "The gradients are those of the magnetic state, whose order, uneven filling of the orbitals or slight distortion can give a site a gradient or an asymmetry that the structure's symmetry forbids. Where it makes a site's atoms differ, the largest is given. An NQR line leaves out the hyperfine field of that order, which would split it.", "The remaining notes are on the crystal's structure and ground state.", "r²SCAN can give a metal moments that are too large, or that the real one lacks, and can choose the wrong order."], "caution": "Some of these results are doubtful; see the notes after them.", "values": {"sites": {"Mn1": {"Vzz_1e21_V_per_m2": 0.92, "asymmetry": 0.0, "Vzz_axis": "along c", "isotope": "55Mn", "quadrupole_coupling_size_MHz": 7.38, "highest_NQR_line_MHz": 2.21}, "Mn2": {"Vzz_1e21_V_per_m2": 0.47, "asymmetry": 0.0, "Vzz_axis": "along c", "isotope": "55Mn", "quadrupole_coupling_size_MHz": 3.78, "highest_NQR_line_MHz": 1.13}, "Zn": {"Vzz_1e21_V_per_m2": -6.14, "asymmetry": 0.0, "isotope": "67Zn", "quadrupole_coupling_size_MHz": 18.1, "highest_NQR_line_MHz": 5.43}, "C": {"Vzz_1e21_V_per_m2": 0.47, "asymmetry": 0.0}}}, "structure": {"cell": {"a": 2.862, "c": 19.278}, "sites": [["Mn", "3a", 0, 0, 0], ["Mn", "3a", 0, 0, 0.2215], ["Zn", "3a", 0, 0, 0.444], ["C", "3a", 0, 0, 0.6108]], "relaxed_in": "r²SCAN", "starting_structure": "a calculated one from the Alexandria database"}, "ground_state": {"method": "r²SCAN", "program": "dft", "energy_above_hull_meV_per_atom": 43, "magnetic_order": "antiferromagnetic", "kind_of_order_is_decided_in_this_method": false}, "notes_on_the_results": {"notes": ["By Löwdin's projections, Mn1's d orbitals hold 5.77 electrons, and dxy + dx²−y² − (dxz + dyz)/2 − dz² is +0.01, with z along the axis of Vzz; Mn2's d orbitals hold 5.80 electrons, and dxy + dx²−y² − (dxz + dyz)/2 − dz² is 0.00, with z along the axis of Vzz. These counts move charge from anions to cations, so they compare only between sites with like neighbours, and to about 0.03 electron. A positive imbalance makes Vzz more positive, but uneven p orbitals, which aren't counted, often outweigh it.", "At Zn and C, a coarser mesh of k-points may change the gradient by up to a quarter, or by 0.04 × 10²¹ V/m² where it is small.", "The remaining notes are on the crystal's structure and ground state.", "Another structure of this formula, one from OQMD in space group P6_3/mmc, lies 23 meV per atom below the crystal.", "The magnetic order is undecided, since the lowest states are too close to rank with confidence."]}, "run_times": {"this_property": ["r²SCAN single point with electric field gradients, 2 runs (8 atoms, spin-polarised): 43 s (5,488 k-points) and 90 s (1,936 k-points) on 16 vCPUs.", "r²SCAN single point (8 atoms, 1,323 k-points, spin-polarised): 26 s on 16 vCPUs (Intel Xeon).", "Together these used 42 vCPU-minutes."]}}